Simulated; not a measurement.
{"formula": "TlAuH2Cl8", "space_group": "P-1", "property": "band gap under pressure", "method": {"name": "r²SCAN+rVV10, from cells of slightly less and more volume with the shape and atoms relaxed, at 0 K", "program": "dft", "known_error": "In our tests of r²SCAN on nine mostly stiff crystals without moments, the gap's dE/d ln V was on average 1.0 eV from the measured one and its dE/dP 7 meV per GPa, though a soft crystal's error per GPa can be many times that."}, "notes": ["Its molecules, chains or layers are only weakly bound to one another, so the modulus, and any slope per GPa, is rough.", "The slopes leave out spin–orbit coupling, which can change them.", "The remaining notes are on the crystal's structure and ground state.", "In our tests on compounds of Rh, Ir, Pd, Pt or Au with oxygen or a halogen, the gap in r²SCAN+rVV10 was typically 30 to 50% narrower than HSE06's, which may itself be too wide."], "structure": {"cell": {"a": 6.655, "b": 6.68, "c": 7.605, "alpha": 66.6, "beta": 88.78, "gamma": 73.4}, "sites": [["Tl", "1a", 0, 0, 0], ["Au", "1g", 0, 0.5, 0.5], ["H", "2i", 0.3873, 0.9983, 0.749], ["Cl", "2i", 0.0619, 0.4271, 0.8198], ["Cl", "2i", 0.1398, 0.9675, 0.298], ["Cl", "2i", 0.3431, 0.288, 0.5077], ["Cl", "2i", 0.4096, 0.8086, 0.9096]], "relaxed_in": "r²SCAN+rVV10", "starting_structure": "a calculated one from the Alexandria database"}, "values": {"gap_slope_with_pressure_meV_per_GPa": -123, "gap_slope_with_log_volume_eV": 1.22, "least_direct_gap_slope_with_log_volume_eV": 1.27, "hydrostatic_bulk_modulus_GPa": 10.0}, "ground_state": {"method": "r²SCAN+rVV10", "program": "dft", "energy_above_hull_meV_per_atom": 10, "band_gap_eV": 1.86, "band_gap_with_spin_orbit_eV": 1.87, "magnetic_order": "none"}, "notes_on_the_results": {"notes": ["With 2% less and more volume (steps of 0.02 in ln V), and the shape and atoms relaxed, the pressure changes by +0.22 and −0.18 GPa, which is a bulk modulus of 10.0 GPa. Each 1% of volume changes a by 0.46%, b by 0.47% and c by 0.25%, and the angles too.", "The r²SCAN+rVV10 gap changes by −25 meV when squeezed and by +24 meV when stretched, so dE/d ln V is 1.22 eV and dE/dP is −122.7 meV per GPa.", "The least direct gap changes by −26 meV when squeezed and by +25 meV when stretched, so its dE/d ln V is 1.27 eV and its dE/dP is −127.3 meV per GPa."]}, "run_times": {"this_property": ["r²SCAN+rVV10 relaxation in a fixed cell, 11 runs (12 atoms, 144 k-points): from 16 s (3 steps) to 88 s (4 steps) on 16 vCPUs (Intel Xeon), summing to 6.3 min.", "r²SCAN+rVV10 single point with band energies, 3 runs (12 atoms, 36 k-points, bands at 70 k-points): 7 to 13 s each on 16 vCPUs (Intel Xeon), summing to 32 s.", "Together these used 1.8 vCPU-hours."]}}